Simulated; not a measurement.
{"material": "amorphous Ta₀.₉Sr₀.₁O₁.₇₁N₀.₄₃ on InP", "family": "amorphous insulators on silicon, germanium and other cubic channels", "design": {"channel": "InP", "host": "Ta", "guest": "Sr", "share": 0.1, "nitrogen": 0.2}, "what": "one periodic stack of amorphous Ta₀.₉Sr₀.₁O₁.₇₁N₀.₄₃ and InP(001), with two interfaces", "formula": "In48Sr4Ta39N21O82P40", "method": "A stack is periodic, with two abrupt interfaces on InP(001), and has no native oxide, interlayer, hydrogen or fixed charge. Both of the channel's faces end in In. The insulator has just enough extra anions to take the electrons of the faces' cut bonds. The insulator was melted and quenched between the faces by the learned potential PET-MAD, with every mass set to 25 u, under restraints that keep the channel whole, its back bonds free of anions, the anions apart and the film unpolarised. Then r²SCAN relaxed it for up to about eight steps at one k-point, with the channel's inner planes held, and lined up the two sides by the potentials at their atoms. The insulator's edges are medians over 6 cells of the glass alone, which PET-MAD quenched and r²SCAN relaxed. They are from PBE0 with 1/ε∞ of exact exchange, in one snapshot of PET-MAD's zero-point and 300 K vibrations. The channel's edges are HSE06's at r²SCAN's lattice, with the valence edge raised as spin–orbit coupling raises r²SCAN's. The code is our DFT code, but for the channel's lattice and spin–orbit shift and the glass's ε∞, which are VASP's.", "check_against_measurements": {"summary": "This method failed its check, against internal photoemission from one group on 12 channels and photoemission from seven groups on silicon. Between channels, a change in the insulator's conduction edge over the channel's valence edge was 0.68 eV off (root mean square), where 0.5 was allowed and predicting no change gives 0.70. A change of insulator was 0.69 eV off for electrons, against 0.64, and 0.87 for holes, against 0.92. Without silica, both were about twice as far off as predicting no change. Against internal photoemission, the conduction edges of insulators other than silica lay 0.5 eV too low on silicon, on average, and 0.5 eV too high on germanium. Barriers for holes were 0.7 eV too high on average, and Al₂O₃'s and HfO₂'s on silicon 0.9 to 2.3 eV too high. Nine of the alloy channels weren't compared, SiGe among them. The channel's gap, which the barrier for electrons subtracts, is unchecked, as are the density, the permittivity and the bonds.", "properties": {}}, "caveats": ["The potential feels no long-range field, and it sets where the ions near the interface end up, and so the interface's dipole. Melting eight pairs again in r²SCAN moved their mean barriers by up to 0.7 eV, and the standard errors leave that out.", "A stack has a gap if r²SCAN gives it over 0.3 eV at its one k-point. The others are averaged in, and the mean is unsound if they are the majority.", "By our own rule, a cell is partly crystallised if its cations' strongest Bragg peak is over half a perfect crystal's. Glassy ones have 0.15 to 0.4 of it, and some lie between.", "The hybrid's gaps of these glasses can miss those of real films by about 2 eV either way. Silica's is 9.9 eV against a measured 8.9 (Afanas'ev and Stesmans, 2000)."], "this_stack": {"electron_barrier_ev": 1.761, "hole_barrier_ev": 1.267, "r2scan_gap_at_one_k_point_ev": 1.509}, "mean_of_all_stacks": {"electron_barrier_ev": 1.548, "hole_barrier_ev": 1.48, "percent_with_a_gap": 100.0}, "partly_crystallised": false, "strongest_bragg_peak_of_the_cations": 0.204, "mean_atom_of_the_channel_faces": {"bonds_to_insulator_anions": 2.312, "bonds_to_insulator_cations": 0.125, "bonds_along_the_face": 0.0, "share_with_under_four_bonds": 0.062}, "largest_force_left_ev_angstrom": 0.109, "quench_ps": 13.8, "structure_from_learned_potential": {"lattice_angstrom": [[11.81, 0.0, 0.0], [0.0, 11.81, 0.0], [0.0, 0.0, 33.88]], "sites_fractional": [["In", 0.9155, 0.9974, 0.4566], ["In", 0.2938, 0.2908, 0.4416], ["In", 0.9636, 0.4613, 0.4401], ["In", 0.2571, 0.7777, 0.4311], ["In", 0.4903, 0.0016, 0.4364], ["In", 0.7133, 0.2321, 0.4264], ["In", 0.4979, 0.5067, 0.4321], ["In", 0.7118, 0.7162, 0.4349], ["P", 0.1234, 0.3698, 0.3982], ["P", 0.3675, 0.1321, 0.3946], ["P", 0.1086, 0.8949, 0.3969], ["P", 0.3665, 0.6313, 0.3908], ["P", 0.6129, 0.3788, 0.3872], ["P", 0.8646, 0.1112, 0.3932], ["P", 0.6192, 0.8736, 0.3937], ["P", 0.8723, 0.619, 0.3965], ["In", 0.0005, 0.2446, 0.3513], ["In", 0.2419, 0.9984, 0.3505], ["In", 0.0046, 0.7533, 0.3522], ["In", 0.2423, 0.4981, 0.3501], ["In", 0.4929, 0.244, 0.3473], ["In", 0.7441, 0.9913, 0.3478], ["In", 0.4966, 0.7497, 0.3482], ["In", 0.7517, 0.5014, 0.3484], ["P", 0.125, 0.125, 0.305], ["P", 0.375, 0.375, 0.305], ["P", 0.125, 0.625, 0.305], ["P", 0.375, 0.875, 0.305], ["P", 0.625, 0.125, 0.305], ["P", 0.875, 0.375, 0.305], ["P", 0.625, 0.625, 0.305], ["P", 0.875, 0.875, 0.305], ["In", 0.0, 0.0, 0.2614], ["In", 0.25, 0.25, 0.2614], ["In", 0.0, 0.5, 0.2614], ["In", 0.25, 0.75, 0.2614], ["In", 0.5, 0.0, 0.2614], ["In", 0.75, 0.25, 0.2614], ["In", 0.5, 0.5, 0.2614], ["In", 0.75, 0.75, 0.2614], ["P", 0.125, 0.375, 0.2179], ["P", 0.375, 0.125, 0.2179], ["P", 0.125, 0.875, 0.2179], ["P", 0.375, 0.625, 0.2179], ["P", 0.625, 0.375, 0.2179], ["P", 0.875, 0.125, 0.2179], ["P", 0.625, 0.875, 0.2179], ["P", 0.875, 0.625, 0.2179], ["In", 0.0, 0.25, 0.1743], ["In", 0.25, 0.0, 0.1743], ["In", 0.0, 0.75, 0.1743], ["In", 0.25, 0.5, 0.1743], ["In", 0.5, 0.25, 0.1743], ["In", 0.75, 0.0, 0.1743], ["In", 0.5, 0.75, 0.1743], ["In", 0.75, 0.5, 0.1743], ["P", 0.125, 0.125, 0.1307], ["P", 0.375, 0.375, 0.1307], ["P", 0.125, 0.625, 0.1307], ["P", 0.375, 0.875, 0.1307], ["P", 0.625, 0.125, 0.1307], ["P", 0.875, 0.375, 0.1307], ["P", 0.625, 0.625, 0.1307], ["P", 0.875, 0.875, 0.1307], ["In", 0.9929, 0.0073, 0.0893], ["In", 0.2542, 0.25, 0.0866], ["In", 0.005, 0.4923, 0.0876], ["In", 0.2531, 0.7493, 0.0877], ["In", 0.5, 0.9998, 0.0879], ["In", 0.7568, 0.2476, 0.087], ["In", 0.5044, 0.4962, 0.0869], ["In", 0.7558, 0.7451, 0.0866], ["P", 0.1341, 0.374, 0.0393], ["P", 0.3834, 0.1289, 0.0418], ["P", 0.1166, 0.8767, 0.0506], ["P", 0.392, 0.634, 0.0459], ["P", 0.6297, 0.3686, 0.0408], ["P", 0.9031, 0.1504, 0.0432], ["P", 0.6293, 0.8771, 0.0454], ["P", 0.8867, 0.6167, 0.0435], ["In", 0.0904, 0.2364, 0.9828], ["In", 0.2405, 0.0007, 0.0082], ["In", 0.0183, 0.7422, 0.0029], ["In", 0.2546, 0.5246, 0.0056], ["In", 0.525, 0.2307, 0.996], ["In", 0.761, 0.0176, 0.0163], ["In", 0.4995, 0.7689, 0.9962], ["In", 0.7544, 0.4978, 0.0003], ["O", 0.0393, 0.4766, 0.7865], ["O", 0.3818, 0.8739, 0.4627], ["O", 0.1348, 0.3075, 0.5597], ["O", 0.0304, 0.316, 0.4967], ["O", 0.5511, 0.9628, 0.5006], ["N", 0.7637, 0.8622, 0.6623], ["Ta", 0.1432, 0.0099, 0.9099], ["Ta", 0.7424, 0.6945, 0.6592], ["Ta", 0.8389, 0.7192, 0.8387], ["O", 0.2037, 0.8075, 0.8165], ["O", 0.9564, 0.1632, 0.8516], ["O", 0.5595, 0.3839, 0.8332], ["N", 0.3381, 0.8802, 0.5544], ["Ta", 0.1225, 0.1851, 0.5228], ["N", 0.7056, 0.6858, 0.8089], ["O", 0.8052, 0.0042, 0.8941], ["O", 0.8825, 0.6685, 0.5389], ["Ta", 0.7648, 0.1361, 0.9283], ["O", 0.0356, 0.995, 0.8093], ["Sr", 0.4002, 0.2648, 0.7957], ["O", 0.1697, 0.6652, 0.9783], ["N", 0.1442, 0.0802, 0.9622], ["Ta", 0.7197, 0.6984, 0.9423], ["O", 0.9973, 0.1162, 0.4944], ["O", 0.0453, 0.8517, 0.953], ["Ta", 0.8969, 0.0204, 0.843], ["N", 0.4102, 0.7062, 0.9373], ["O", 0.663, 0.8687, 0.7604], ["Ta", 0.7618, 0.4791, 0.717], ["O", 0.5468, 0.7523, 0.7136], ["O", 0.7788, 0.3904, 0.6001], ["O", 0.751, 0.5102, 0.8523], ["O", 0.6482, 0.1549, 0.8924], ["O", 0.3778, 0.3663, 0.8809], ["O", 0.7433, 0.0592, 0.8244], ["N", 0.8047, 0.5345, 0.9401], ["Ta", 0.9048, 0.8898, 0.9284], ["O", 0.1807, 0.1156, 0.8717], ["Ta", 0.724, 0.9597, 0.6181], ["O", 0.2489, 0.8921, 0.9109], ["O", 0.0183, 0.5521, 0.4917], ["N", 0.6406, 0.5261, 0.7588], ["Ta", 0.3572, 0.5214, 0.5156], ["O", 0.9047, 0.2075, 0.5613], ["Ta", 0.507, 0.9108, 0.7568], ["O", 0.2304, 0.5848, 0.8177], ["Ta", 0.8455, 0.5231, 0.575], ["O", 0.2501, 0.104, 0.7002], ["O", 0.0503, 0.8134, 0.7506], ["O", 0.565, 0.7719, 0.5451], ["O", 0.7672, 0.8557, 0.5764], ["Ta", 0.1111, 0.2044, 0.8269], ["O", 0.4397, 0.4757, 0.5571], ["O", 0.4807, 0.1411, 0.5458], ["N", 0.4507, 0.9645, 0.7065], ["N", 0.8752, 0.8584, 0.8171], ["N", 0.6814, 0.0776, 0.5702], ["Ta", 0.272, 0.7741, 0.9504], ["O", 0.167, 0.904, 0.6239], ["O", 0.884, 0.4199, 0.533], ["Ta", 0.4394, 0.8298, 0.5162], ["Ta", 0.7334, 0.1774, 0.6858], ["O", 0.7384, 0.7923, 0.49], ["N", 0.0059, 0.9478, 0.8865], ["Ta", 0.3375, 0.704, 0.8164], ["O", 0.8299, 0.7649, 0.8947], ["O", 0.8551, 0.0152, 0.9619], ["Ta", 0.9722, 0.3779, 0.7514], ["O", 0.403, 0.1511, 0.6353], ["O", 0.0723, 0.2976, 0.7141], ["Ta", 0.5883, 0.0492, 0.8407], ["Ta", 0.8654, 0.2401, 0.505], ["N", 0.7865, 0.6732, 0.7178], ["Ta", 0.6631, 0.6977, 0.751], ["Ta", 0.5228, 0.1206, 0.5971], ["Ta", 0.0933, 0.5025, 0.8407], ["O", 0.5826, 0.1409, 0.6862], ["N", 0.5599, 0.9631, 0.6255], ["N", 0.5096, 0.0328, 0.7925], ["Sr", 0.5766, 0.4734, 0.6084], ["O", 0.6088, 0.6045, 0.4613], ["O", 0.6438, 0.6358, 0.9869], ["Ta", 0.1866, 0.9062, 0.5714], ["O", 0.417, 0.242, 0.7265], ["Ta", 0.0258, 0.7219, 0.5049], ["Ta", 0.4151, 0.1274, 0.6915], ["Ta", 0.7627, 0.221, 0.5883], ["Ta", 0.0609, 0.4401, 0.5367], ["O", 0.4029, 0.7982, 0.7753], ["Ta", 0.6322, 0.1019, 0.5114], ["O", 0.8391, 0.6307, 0.6224], ["O", 0.8402, 0.3316, 0.4579], ["N", 0.1567, 0.3533, 0.8453], ["O", 0.0114, 0.5168, 0.5822], ["O", 0.844, 0.2707, 0.9219], ["Ta", 0.6168, 0.5266, 0.8156], ["O", 0.5751, 0.1618, 0.4604], ["O", 0.086, 0.7951, 0.5506], ["O", 0.8446, 0.777, 0.9689], ["O", 0.6004, 0.258, 0.6086], ["O", 0.9216, 0.4817, 0.7097], ["N", 0.6128, 0.8246, 0.9447], ["O", 0.0083, 0.2388, 0.7817], ["O", 0.1607, 0.7206, 0.4779], ["O", 0.6228, 0.6605, 0.8935], ["Sr", 0.8637, 0.919, 0.7305], ["O", 0.995, 0.6734, 0.8277], ["O", 0.6971, 0.586, 0.5611], ["O", 0.7117, 0.2607, 0.5296], ["N", 0.3353, 0.861, 0.9903], ["O", 0.6543, 0.3779, 0.9046], ["O", 0.7404, 0.3343, 0.6905], ["N", 0.7848, 0.0962, 0.4878], ["O", 0.3081, 0.45, 0.9548], ["O", 0.3628, 0.7983, 0.656], ["O", 0.3887, 0.7649, 0.8621], ["O", 0.5929, 0.7157, 0.6369], ["O", 0.6764, 0.14, 0.9757], ["Ta", 0.0517, 0.8313, 0.803], ["O", 0.4823, 0.1717, 0.8536], ["O", 0.1266, 0.3181, 0.9308], ["Ta", 0.2393, 0.4067, 0.9082], ["O", 0.3905, 0.6761, 0.5053], ["O", 0.2422, 0.1924, 0.4901], ["Ta", 0.1327, 0.1594, 0.7356], ["O", 0.8169, 0.3781, 0.7626], ["N", 0.7918, 0.1174, 0.6355], ["N", 0.3785, 0.4255, 0.4701], ["O", 0.7986, 0.1079, 0.7266], ["O", 0.2052, 0.5127, 0.532], ["O", 0.4798, 0.2546, 0.9394], ["Ta", 0.812, 0.433, 0.8977], ["Sr", 0.2025, 0.8979, 0.6929], ["N", 0.2143, 0.1642, 0.7858], ["O", 0.6798, 0.5353, 0.6714], ["O", 0.0471, 0.0358, 0.7259], ["O", 0.4742, 0.6017, 0.8155], ["Ta", 0.5244, 0.2966, 0.8885], ["O", 0.147, 0.0544, 0.555], ["O", 0.9561, 0.8374, 0.4782], ["Ta", 0.5046, 0.8367, 0.6636], ["Ta", 0.5182, 0.7764, 0.9003], ["Ta", 0.7245, 0.7414, 0.5404], ["O", 0.9581, 0.4654, 0.8722], ["O", 0.1733, 0.5425, 0.8914], ["O", 0.5594, 0.9172, 0.869]]}, "structure_after_r2scan": {"lattice_angstrom": [[11.81, 0.0, 0.0], [0.0, 11.81, 0.0], [0.0, 0.0, 33.88]], "sites_fractional": [["In", 0.9138, 0.9915, 0.4564], ["In", 0.2929, 0.2903, 0.4391], ["In", 0.9621, 0.4552, 0.4401], ["In", 0.2572, 0.7765, 0.4303], ["In", 0.4915, 0.0014, 0.4357], ["In", 0.7133, 0.2303, 0.4248], ["In", 0.4993, 0.5086, 0.4325], ["In", 0.7153, 0.717, 0.4334], ["P", 0.122, 0.3692, 0.3972], ["P", 0.3686, 0.131, 0.3935], ["P", 0.1082, 0.8963, 0.3969], ["P", 0.3671, 0.6305, 0.3903], ["P", 0.6128, 0.3799, 0.3871], ["P", 0.8653, 0.1089, 0.3929], ["P", 0.6198, 0.8738, 0.393], ["P", 0.8751, 0.6167, 0.3962], ["In", 0.9993, 0.2432, 0.3513], ["In", 0.2421, 0.9978, 0.3504], ["In", 0.0054, 0.7536, 0.3525], ["In", 0.2422, 0.4977, 0.35], ["In", 0.4939, 0.2446, 0.347], ["In", 0.7444, 0.9915, 0.3474], ["In", 0.4967, 0.7493, 0.348], ["In", 0.7522, 0.5016, 0.3484], ["P", 0.125, 0.125, 0.305], ["P", 0.375, 0.375, 0.305], ["P", 0.125, 0.625, 0.305], ["P", 0.375, 0.875, 0.305], ["P", 0.625, 0.125, 0.305], ["P", 0.875, 0.375, 0.305], ["P", 0.625, 0.625, 0.305], ["P", 0.875, 0.875, 0.305], ["In", 0.0, 0.0, 0.2614], ["In", 0.25, 0.25, 0.2614], ["In", 0.0, 0.5, 0.2614], ["In", 0.25, 0.75, 0.2614], ["In", 0.5, 0.0, 0.2614], ["In", 0.75, 0.25, 0.2614], ["In", 0.5, 0.5, 0.2614], ["In", 0.75, 0.75, 0.2614], ["P", 0.125, 0.375, 0.2179], ["P", 0.375, 0.125, 0.2179], ["P", 0.125, 0.875, 0.2179], ["P", 0.375, 0.625, 0.2179], ["P", 0.625, 0.375, 0.2179], ["P", 0.875, 0.125, 0.2179], ["P", 0.625, 0.875, 0.2179], ["P", 0.875, 0.625, 0.2179], ["In", 0.0, 0.25, 0.1743], ["In", 0.25, 0.0, 0.1743], ["In", 0.0, 0.75, 0.1743], ["In", 0.25, 0.5, 0.1743], ["In", 0.5, 0.25, 0.1743], ["In", 0.75, 0.0, 0.1743], ["In", 0.5, 0.75, 0.1743], ["In", 0.75, 0.5, 0.1743], ["P", 0.125, 0.125, 0.1307], ["P", 0.375, 0.375, 0.1307], ["P", 0.125, 0.625, 0.1307], ["P", 0.375, 0.875, 0.1307], ["P", 0.625, 0.125, 0.1307], ["P", 0.875, 0.375, 0.1307], ["P", 0.625, 0.625, 0.1307], ["P", 0.875, 0.875, 0.1307], ["In", 0.9941, 0.0067, 0.0884], ["In", 0.2525, 0.2511, 0.0862], ["In", 0.0047, 0.4925, 0.087], ["In", 0.2519, 0.7491, 0.0871], ["In", 0.4992, 0.0003, 0.0874], ["In", 0.7548, 0.2497, 0.0863], ["In", 0.5031, 0.4967, 0.0861], ["In", 0.7554, 0.7448, 0.0865], ["P", 0.1276, 0.3693, 0.0383], ["P", 0.3789, 0.1274, 0.041], ["P", 0.1129, 0.8728, 0.0488], ["P", 0.3893, 0.6331, 0.0443], ["P", 0.6243, 0.3653, 0.0392], ["P", 0.9011, 0.1497, 0.0412], ["P", 0.6272, 0.8749, 0.0446], ["P", 0.884, 0.6154, 0.0425], ["In", 0.0736, 0.2225, 0.9832], ["In", 0.2399, 0.9953, 0.0064], ["In", 0.0097, 0.7431, 0.9997], ["In", 0.248, 0.521, 0.0053], ["In", 0.5143, 0.2303, 0.9933], ["In", 0.7534, 0.0202, 0.0153], ["In", 0.4984, 0.7679, 0.9945], ["In", 0.7519, 0.4948, 0.9996], ["O", 0.027, 0.4534, 0.7834], ["O", 0.3833, 0.8722, 0.4604], ["O", 0.1372, 0.3012, 0.5574], ["O", 0.0303, 0.3123, 0.4954], ["O", 0.5511, 0.9604, 0.4986], ["N", 0.7568, 0.8509, 0.6596], ["Ta", 0.1232, 0.9875, 0.9112], ["Ta", 0.736, 0.6842, 0.6565], ["Ta", 0.8215, 0.7028, 0.836], ["O", 0.1882, 0.7813, 0.8152], ["O", 0.9345, 0.1478, 0.844], ["O", 0.5507, 0.3721, 0.8313], ["N", 0.3414, 0.8779, 0.552], ["Ta", 0.1249, 0.1798, 0.52], ["N", 0.6881, 0.673, 0.8049], ["O", 0.785, 0.9929, 0.8916], ["O", 0.882, 0.6619, 0.5361], ["Ta", 0.7462, 0.1257, 0.9256], ["O", 0.0216, 0.9771, 0.8073], ["Sr", 0.3697, 0.2747, 0.7953], ["O", 0.1621, 0.6621, 0.9775], ["N", 0.1377, 0.0707, 0.9604], ["Ta", 0.7079, 0.6833, 0.9393], ["O", 0.9964, 0.1149, 0.4921], ["O", 0.0294, 0.8558, 0.9495], ["Ta", 0.8772, 0.0031, 0.8396], ["N", 0.4004, 0.693, 0.935], ["O", 0.6478, 0.851, 0.7561], ["Ta", 0.7548, 0.4622, 0.7138], ["O", 0.5341, 0.7339, 0.7092], ["O", 0.7745, 0.3837, 0.5978], ["O", 0.7436, 0.503, 0.8498], ["O", 0.6277, 0.1417, 0.89], ["O", 0.3646, 0.3518, 0.8775], ["O", 0.7213, 0.0409, 0.8216], ["N", 0.794, 0.5211, 0.9374], ["Ta", 0.8818, 0.8812, 0.9254], ["O", 0.1577, 0.09, 0.8706], ["Ta", 0.7198, 0.9513, 0.6163], ["O", 0.2346, 0.8749, 0.9085], ["O", 0.0189, 0.5446, 0.4906], ["N", 0.6353, 0.5083, 0.7555], ["Ta", 0.3531, 0.5212, 0.5136], ["O", 0.9005, 0.2015, 0.5609], ["Ta", 0.4901, 0.8873, 0.7532], ["O", 0.2196, 0.5561, 0.8137], ["Ta", 0.8414, 0.5154, 0.5731], ["O", 0.2436, 0.0891, 0.6981], ["O", 0.0356, 0.794, 0.7493], ["O", 0.5664, 0.7664, 0.5423], ["O", 0.7679, 0.8507, 0.574], ["Ta", 0.0983, 0.1701, 0.8236], ["O", 0.4392, 0.4742, 0.5538], ["O", 0.4769, 0.1352, 0.5447], ["N", 0.4367, 0.945, 0.703], ["N", 0.8587, 0.8426, 0.8139], ["N", 0.6771, 0.0702, 0.5692], ["Ta", 0.2679, 0.7658, 0.9493], ["O", 0.171, 0.9065, 0.6213], ["O", 0.8829, 0.4129, 0.5312], ["Ta", 0.4416, 0.8262, 0.5139], ["Ta", 0.7258, 0.1635, 0.6858], ["O", 0.7417, 0.7949, 0.4881], ["N", 0.9833, 0.9374, 0.8839], ["Ta", 0.3221, 0.68, 0.813], ["O", 0.8126, 0.7538, 0.8913], ["O", 0.8362, 0.0073, 0.9594], ["Ta", 0.9638, 0.3546, 0.7472], ["O", 0.4017, 0.1432, 0.6355], ["O", 0.0643, 0.2793, 0.7089], ["Ta", 0.5664, 0.0341, 0.837], ["Ta", 0.8657, 0.2355, 0.5048], ["N", 0.7785, 0.661, 0.7151], ["Ta", 0.6509, 0.6802, 0.7465], ["Ta", 0.5167, 0.1114, 0.5959], ["Ta", 0.0849, 0.4696, 0.8375], ["O", 0.5769, 0.1209, 0.6892], ["N", 0.5556, 0.9532, 0.6229], ["N", 0.4902, 0.0073, 0.7892], ["Sr", 0.5705, 0.4671, 0.6063], ["O", 0.6122, 0.6068, 0.4607], ["O", 0.6363, 0.6269, 0.9854], ["Ta", 0.189, 0.9006, 0.5691], ["O", 0.4059, 0.2306, 0.7261], ["Ta", 0.0275, 0.7149, 0.5036], ["Ta", 0.4076, 0.1147, 0.6916], ["Ta", 0.7585, 0.2126, 0.5884], ["Ta", 0.0616, 0.4344, 0.5362], ["O", 0.3836, 0.774, 0.7709], ["Ta", 0.6323, 0.0995, 0.5108], ["O", 0.8366, 0.6223, 0.6206], ["O", 0.8396, 0.3254, 0.4569], ["N", 0.1456, 0.3227, 0.8401], ["O", 0.0079, 0.51, 0.5809], ["O", 0.8312, 0.2564, 0.9187], ["Ta", 0.6077, 0.5138, 0.8123], ["O", 0.5779, 0.1585, 0.459], ["O", 0.0911, 0.7857, 0.5489], ["O", 0.838, 0.7613, 0.9648], ["O", 0.5968, 0.2484, 0.6075], ["O", 0.9139, 0.4665, 0.7072], ["N", 0.6034, 0.8126, 0.9411], ["O", 0.001, 0.2123, 0.7753], ["O", 0.1601, 0.7104, 0.4751], ["O", 0.6111, 0.6466, 0.8906], ["Sr", 0.8545, 0.9025, 0.7288], ["O", 0.9759, 0.6574, 0.8244], ["O", 0.6968, 0.5802, 0.5582], ["O", 0.7088, 0.2542, 0.5287], ["N", 0.3385, 0.8604, 0.9859], ["O", 0.6447, 0.3638, 0.9008], ["O", 0.7278, 0.3216, 0.6856], ["N", 0.7848, 0.0905, 0.488], ["O", 0.3027, 0.4483, 0.9537], ["O", 0.3576, 0.7831, 0.6482], ["O", 0.3777, 0.7353, 0.859], ["O", 0.5883, 0.704, 0.6328], ["O", 0.6624, 0.1347, 0.974], ["Ta", 0.0369, 0.811, 0.8015], ["O", 0.4687, 0.1643, 0.8468], ["O", 0.1229, 0.305, 0.9319], ["Ta", 0.2346, 0.393, 0.9092], ["O", 0.3888, 0.6742, 0.5017], ["O", 0.2421, 0.1877, 0.4864], ["Ta", 0.1191, 0.1396, 0.7323], ["O", 0.8078, 0.3522, 0.757], ["N", 0.7847, 0.1073, 0.6346], ["N", 0.3736, 0.4261, 0.468], ["O", 0.8015, 0.0973, 0.7249], ["O", 0.2027, 0.5124, 0.5318], ["O", 0.4667, 0.249, 0.9364], ["Ta", 0.8016, 0.419, 0.8948], ["Sr", 0.1986, 0.8824, 0.69], ["N", 0.2033, 0.1382, 0.7826], ["O", 0.6743, 0.5251, 0.6685], ["O", 0.0407, 0.0127, 0.7201], ["O", 0.462, 0.5807, 0.8095], ["Ta", 0.5142, 0.2833, 0.8846], ["O", 0.1489, 0.0459, 0.5503], ["O", 0.9594, 0.8311, 0.4767], ["Ta", 0.4965, 0.8244, 0.6591], ["Ta", 0.5057, 0.7624, 0.8972], ["Ta", 0.7262, 0.7373, 0.5377], ["O", 0.9479, 0.4403, 0.8688], ["O", 0.1614, 0.5183, 0.8878], ["O", 0.5346, 0.9057, 0.8673]]}, "definitions": "The barrier for holes is the channel's valence edge less the insulator's, and that for electrons is the insulator's conduction edge less the channel's. By our own rule, the glass's valence edge passes over one filled level for every 20 anions, which in oxides usually puts it 0.2 to 0.7 eV under the highest, and with nitrogen can put it further. Its conduction edge passes over up to as many empty levels that are spread over fewer than ten atoms.", "run_times": ["r²SCAN and HSE06 on the channel's crystal in our DFT code (8 atoms): 28 s on 16 vCPUs (AMD EPYC).", "melt, quench and vibrations of the glass with PET-MAD, 6 runs (94 atoms): 1,046 to 1,447 s each on 4 vCPUs (Intel Xeon).", "r²SCAN relaxation of the glass in our DFT code, 6 runs (94 atoms): 222 to 1,419 s each on 16 vCPUs (Intel Xeon).", "levels of the glass in our DFT code, once with HSE06 and twice with dielectric-dependent PBE0, 6 runs (94 atoms): 174 to 689 s each on 16 vCPUs (AMD EPYC, Intel Xeon).", "melt and quench of the insulator on the channel with PET-MAD, 10 runs (234 atoms): 717 to 6,913 s each on 16 vCPUs (AMD EPYC, Intel Xeon).", "r²SCAN relaxation of the stack in our DFT code, 10 runs (234 atoms): 227 to 833 s each on 16 vCPUs (AMD EPYC, Intel Xeon)."]}